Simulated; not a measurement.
{"formula": "TlMgCl3", "space_group": "Pnma", "property": "Bader charges", "method": {"name": "r²SCAN+rVV10, with Bader's analysis of the density", "program": "our DFT code", "known_error": "In our tests on over 100 crystals, our DFT code's and VASP's mean charges of an element differed by 0.01 e in the median, and by about 0.3 e at most, in perchlorates, where our DFT code's match a calculation with all the electrons."}, "notes": ["Sites are numbered by element in the order of the structure's list, and are given only where an element's atoms differ by 0.05 e or more.", "A Bader charge is not an oxidation state: in a salt it's usually smaller, and in an alloy it also counts how the atoms share the space.", "Our own script averages the atoms' charges, and gives any maximum of the density on a bond between two like atoms of a non-metal or metalloid to those atoms.", "The values leave out spin–orbit coupling.", "The remaining notes are on the crystal's structure and ground state.", "Without spin–orbit coupling, the gap in r²SCAN+rVV10 of a halide of Tl or Pb is typically about 10% too narrow.", "With spin–orbit coupling a gap in r²SCAN+rVV10 is usually too narrow, so it needn't be nearer the real one than the gap without."], "structure": {"cell": {"a": 8.865, "b": 3.743, "c": 14.609}, "sites": [["Tl", "4c", 0.0593, 0.25, 0.1752], ["Mg", "4c", 0.339, 0.25, 0.9451], ["Cl", "4c", 0.2256, 0.25, 0.7945], ["Cl", "4c", 0.323, 0.25, 0.5013], ["Cl", "4c", 0.4765, 0.25, 0.0982]], "relaxed_in": "r²SCAN+rVV10", "starting_structure": "a calculated one from the Open Quantum Materials Database"}, "values": {"mean_charges_e": {"Tl": 0.76, "Mg": 1.74, "Cl": -0.83}, "charges_of_unlike_sites_e": {"Cl1": -0.78, "Cl2": -0.84, "Cl3": -0.87}, "mean_basin_volumes_Å3": {"Tl": 28.3, "Mg": 5.5, "Cl": 29.1}}, "ground_state": {"method": "r²SCAN+rVV10", "program": "our DFT code", "energy_above_hull_meV_per_atom": 0, "magnetic_order": "none"}, "run_times": {"this_property": ["Our DFT code, r²SCAN+rVV10 single point with Bader charges (20 atoms, 84 k-points): 18 s on 16 vCPUs (Intel Xeon)."]}}